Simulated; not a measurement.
{"subject": "Diffusion of Ta along the coincidence interface of Ir(111) with β-Si3N4(0001)", "series": ["Solutes and the host's own atoms diffusing along the coincidence interface of Ir(111) with β-Si3N4(0001), in which the moving element changes", "Diffusion of Ta along interfaces of Ir (fcc), in which the liner or cap changes"], "method": "Plane-wave PAW r²SCAN, at a cutoff of 570 eV, with no spin–orbit coupling, zero-point energy, tunnelling or entropy. The periodic cell has 293 sites and one defect, 13.6 Å from its images. Its size is fixed, as are the atoms at its second interface, 10.9 Å away through the Ir and 12.0 Å on the other side. The perfect crystal's cell has 108 sites, and meshes that are about as dense. A learned potential proposed the defect's forms and the hops between them, some of several atoms at once, from 4.4 Å into the Ir, where heights are negative, to 1.0 Å beyond the interface. The guest wasn't tried on the sites of the Si3N4 or inside that, where it may lie lower. An optimiser of ours then relaxed on r²SCAN's forces the forms that might be lowest, and the forms and saddles of the lowest routes, aiming at 0.03 eV/Å, on 2 k-points and with a Gaussian smearing of 0.25 eV. Those runs had no spin. It passed by those of the host's hops that the potential, corrected by the case's DFT results, put about 0.3 eV or more under their route's top. For some lesser hop it found only a path that stays under the route's top, and no saddle. Hops in which atoms pass from site to site in a ring round the cell were left out. Each relaxed hop was traced from end to end, in steps that move no atom by more than about 1 Å, so a short one may have no points but its ends and its top. No frequencies were calculated. Each energy is a single point on 16 k-points, with a search for lower electronic states, extrapolated from a smearing of 0.15 eV. There the program solves a few k-points and interpolates to the rest, and the search's trials take a coarser mesh. The other methods are such single points on r²SCAN's deciding structures, on 16 k-points, scaled to their own volume of Ir: PBEsol (480 eV, lengths × 0.9959) and RPBE (480 eV, lengths × 1.011). Lengths, charges and moments are r²SCAN's. A route is a chain of hops that carries Ta on without end, at least partly along the named direction, and its migration barrier is its highest point over that defect's lowest form. A guest and its vacancy or extra atom travel together, within about half the cell's width, so routes on which they part are left out. Each activation energy counts from the lowest state in its own cell, so where the interface binds the mover it can have a higher one than the crystal and still carry more. An activation energy adds the cost of forming that defect from the lowest state of Ta in the same cell, with the host's atoms taken from or given to the perfect crystal.", "known_errors": "In random cases without a gap, a second search, twice as hard and on another potential, changed the easiest direction's value by 0.03 eV on average (2% of the mean value), and by over 0.1 eV in 4 of 32, and the other direction's by 0.02 eV on average (1% of the mean value), and by over 0.1 eV in 3 of 32. In tests, mostly of metals' grain boundaries, a new search in a cell of about twice the area changed the easiest direction's value by 0.15 eV on average (8% of the mean value), and by over 0.1 eV in 7 of 12, and the other direction's by 0.13 eV on average (6% of the mean value), and by over 0.1 eV in 3 of 11. One ordered boundary or interface at 0 K isn't a real one, which is more disordered and has many routes.", "lab_check": "This sort missed its lab check, of activation energies along wires' interfaces. Differences between liners or caps were off by 0.39 eV, or 128% of their measured size. Real liners and caps are often amorphous, and ours are crystals.", "clean_interface": {"method": "r²SCAN", "surface_cells_of_wire_and_partner": [25, 3], "angle_between_their_shortest_lattice_vectors_deg": 30.0, "wire_strain_percent": 0, "partner_principal_strains_percent": [3.2, 3.2], "wire_thickness_A": 10.9, "partner_thickness_A": 12.0, "wire_atoms_in_a_full_layer": 25, "wire_atoms_added_at_the_interface": 0, "wires_outer_layers": [{"atoms": 25, "spacing_from_the_partners_first_layer_A": 2.03}], "pairs_across_the_interface": {"Ir-N": {"shortest_A": 2.04, "within_2.54_A": {"pairs_per_nm2": 9.4, "mean_A": 2.15}}, "Ir-Si": {"shortest_A": 2.26, "within_3.02_A": {"pairs_per_nm2": 13.7, "mean_A": 2.55}}}, "work_of_parting_one_layer_within_the_wire_J_m2": 4.24, "found_by": "learned potentials' searches over translations and the number of the wire's atoms, with the lowest forms relaxed in r²SCAN. The orientation and termination were chosen, and the interface was kept sharp."}, "in_the_perfect_crystal": [{"defect": "Ta on a site", "searched": {"PET-MAD": {"starts": 5, "forms": 1}, "r²SCAN": {"forms": 1}}, "forms": [{"form": "A", "Ta": {"neighbours_A": {"Ir": [2.72, 2.72, 2.72, 2.72, 2.72, 2.72, 2.72, 2.72, 2.72, 2.72, 2.72, 2.72]}, "next_atom_beyond_those_A": 3.84, "Voronoi_volume_A3": 14.2, "from_the_nearest_Ir_site_A": 0.0, "Bader_charge_e": 1.77}, "over_the_lowest_form_eV": {"r²SCAN": 0.0}}], "lowest_form_over_the_lowest_state_of_Ta_here_eV": {"r²SCAN": 0.0, "PBEsol": 0.0, "RPBE": 0.0}}, {"defect": "Ta in place of Ir, with one Ir vacancy", "searched": {"PET-MAD": {"starts": 20, "forms": 5, "paths": 15}, "r²SCAN": {"forms": 3, "paths": 2, "further_tops_looked_at": 2}}, "forms": [{"form": "A", "Ta": {"neighbours_A": {"Ir": [2.7, 2.7, 2.7, 2.7, 2.72, 2.72, 2.73, 2.74, 2.74, 2.74, 2.74, 2.78]}, "next_atom_beyond_those_A": 3.81, "Voronoi_volume_A3": 14.3, "from_the_nearest_Ir_site_A": 0.05, "Bader_charge_e": 1.78}, "emptiest_Ir_site_before_it_was_emptied": {"neighbours_A": {"Ir": [2.72, 2.72, 2.72, 2.72, 2.72, 2.72, 2.72, 2.72, 2.72, 2.72, 2.72, 2.72]}, "next_atom_beyond_those_A": 3.84, "Voronoi_volume_A3": 14.2}, "nearest_atom_to_that_site_now_A": 2.66, "Ta_to_that_A": 5.39, "over_the_lowest_form_eV": {"r²SCAN": 0.0}}, {"form": "B", "Ta": {"neighbours_A": {"Ir": [2.71, 2.71, 2.71, 2.72, 2.72, 2.72, 2.72, 2.72, 2.72, 2.72, 2.74, 2.74]}, "next_atom_beyond_those_A": 3.84, "Voronoi_volume_A3": 14.2, "from_the_nearest_Ir_site_A": 0.0, "Bader_charge_e": 1.76}, "emptiest_Ir_site_before_it_was_emptied": {"neighbours_A": {"Ir": [2.72, 2.72, 2.72, 2.72, 2.72, 2.72, 2.72, 2.72, 2.72, 2.72, 2.72, 2.72]}, "next_atom_beyond_those_A": 3.84, "Voronoi_volume_A3": 14.2}, "nearest_atom_to_that_site_now_A": 2.67, "Ta_to_that_A": 4.71, "over_the_lowest_form_eV": {"r²SCAN": 0.24}}, {"form": "C", "Ta": {"neighbours_A": {"Ir": [2.67, 2.67, 2.67, 2.67, 2.71, 2.71, 2.76, 2.76, 2.76, 2.76, 2.78]}, "next_atom_beyond_those_A": 3.74, "Voronoi_volume_A3": 15.4, "from_the_nearest_Ir_site_A": 0.09, "Bader_charge_e": 1.77}, "emptiest_Ir_site_before_it_was_emptied": {"neighbours_A": {"Ir": [2.72, 2.72, 2.72, 2.72, 2.72, 2.72, 2.72, 2.72, 2.72, 2.72, 2.72, 2.72]}, "next_atom_beyond_those_A": 3.84, "Voronoi_volume_A3": 14.2}, "nearest_atom_to_that_site_now_A": 2.63, "Ta_to_that_A": 2.63, "over_the_lowest_form_eV": {"r²SCAN": 0.24}}], "lowest_form_over_the_lowest_state_of_Ta_here_eV": {"r²SCAN": 1.54, "PBEsol": 1.79, "RPBE": 1.46}, "main_hops": [{"hop": 1, "between_forms": ["C", "C"], "atoms_that_move_A": [["Ta", 2.54]], "Ta_at_the_top": {"neighbours_A": {"Ir": [2.49, 2.49, 2.49, 2.49, 2.95, 2.95, 2.95, 2.95]}, "next_atom_beyond_those_A": 3.58, "Voronoi_volume_A3": 17.9, "Bader_charge_e": 1.77}, "top_over_its_two_ends_eV": {"r²SCAN": [2.39, 2.39]}, "top_over_the_lowest_form_eV": {"r²SCAN": 2.62}}, {"hop": 2, "between_forms": ["C", "B"], "atoms_that_move_A": [["Ir", 2.66]], "Ir_at_the_top": {"neighbours_A": {"Ir": [2.49, 2.49, 2.49, 2.5, 2.86, 2.91, 2.91, 2.96]}, "next_atom_beyond_those_A": 3.53, "Voronoi_volume_A3": 17.8, "Bader_charge_e": 0.06}, "top_over_its_two_ends_eV": {"r²SCAN": [2.6, 2.6]}, "top_over_the_lowest_form_eV": {"r²SCAN": 2.84}}], "lowest_route_in_any_direction": {"hops_in_a_repeat": 7, "repeat_A": 2.72, "highest_hop": 2, "migration_barrier_eV": {"r²SCAN": 2.84, "PBEsol": 2.95, "RPBE": 2.65}}}, {"defect": "Ta as an interstitial, or on a site beside an interstitial Ir atom", "not_calculated": "The learned potential put this defect's forms, and any routes that it found, over 1 eV above another's."}], "at_the_interface": [{"defect": "Ta on a site", "searched": {"PET-MAD": {"starts": 66, "forms": 49}, "r²SCAN": {"forms": 1}}, "forms": [{"form": "A", "Ta": {"height_A": -0.8, "neighbours_A": {"N": [1.99]}, "next_atom_beyond_those_A": 2.58, "Voronoi_volume_A3": 14.3, "from_the_nearest_Ir_site_A": 0.15, "Bader_charge_e": 1.94}, "over_the_lowest_form_eV": {"r²SCAN": 0.0}}], "lowest_form_over_the_lowest_state_of_Ta_here_eV": {"r²SCAN": 0.0, "PBEsol": 0.0, "RPBE": 0.0}}, {"defect": "Ta in place of Ir, with one Ir vacancy", "searched": {"PET-MAD": {"starts": 422, "forms": 457, "paths": 552}, "r²SCAN": {"forms": 73, "paths": 46, "further_tops_looked_at": 11}}, "forms": [{"form": "A", "Ta": {"height_A": -0.78, "neighbours_A": {"N": [2.0]}, "next_atom_beyond_those_A": 2.58, "Voronoi_volume_A3": 14.5, "from_the_nearest_Ir_site_A": 0.17, "Bader_charge_e": 1.94}, "emptiest_Ir_site_before_it_was_emptied": {"height_A": -1.27, "neighbours_A": {"Si": [2.26], "Ir": [2.55, 2.6, 2.64, 2.66, 2.67, 2.67, 2.68, 2.74, 2.85], "N": [2.89, 2.95]}, "next_atom_beyond_those_A": 3.65, "Voronoi_volume_A3": 13.4}, "nearest_atom_to_that_site_now_A": 2.07, "Ta_to_that_A": 4.82, "over_the_lowest_form_eV": {"r²SCAN": 0.0}}, {"form": "B", "Ta": {"height_A": -0.99, "neighbours_A": {"N": [1.96]}, "next_atom_beyond_those_A": 2.63, "Voronoi_volume_A3": 15.5, "from_the_nearest_Ir_site_A": 0.1, "Bader_charge_e": 1.88}, "emptiest_Ir_site_before_it_was_emptied": {"height_A": -1.15, "neighbours_A": {"Ir": [2.61, 2.63, 2.65, 2.67, 2.67, 2.67, 2.68, 2.74, 2.75]}, "next_atom_beyond_those_A": 3.11, "Voronoi_volume_A3": 16.7}, "nearest_atom_to_that_site_now_A": 2.59, "Ta_to_that_A": 2.72, "over_the_lowest_form_eV": {"r²SCAN": 1.34}}, {"form": "C", "Ta": {"height_A": -0.82, "neighbours_A": {"N": [2.3], "Ir": [2.61, 2.69, 2.75, 2.78, 2.79, 2.79, 2.81, 2.94]}, "next_atom_beyond_those_A": 3.26, "Voronoi_volume_A3": 16.9, "from_the_nearest_Ir_site_A": 0.35, "Bader_charge_e": 1.81}, "emptiest_Ir_site_before_it_was_emptied": {"height_A": -0.78, "neighbours_A": {"N": [2.19], "Si": [2.45], "Ir": [2.65, 2.71, 2.71, 2.76, 2.77, 2.8, 2.84, 2.9, 2.96]}, "next_atom_beyond_those_A": 3.27, "Voronoi_volume_A3": 14.5}, "nearest_atom_to_that_site_now_A": 2.52, "Ta_to_that_A": 2.66, "over_the_lowest_form_eV": {"r²SCAN": 1.71}}, {"form": "D", "Ta": {"height_A": -0.43, "neighbours_A": {"N": [1.99, 2.34]}, "next_atom_beyond_those_A": 2.65, "Voronoi_volume_A3": 15.3, "from_the_nearest_Ir_site_A": 0.75, "Bader_charge_e": 2.01}, "emptiest_Ir_site_before_it_was_emptied": {"height_A": -1.09, "neighbours_A": {"N": [2.04]}, "next_atom_beyond_those_A": 2.65, "Voronoi_volume_A3": 14.3}, "nearest_atom_to_that_site_now_A": 2.27, "Ta_to_that_A": 2.63, "host_atoms_well_off_their_sites": 1, "over_the_lowest_form_eV": {"r²SCAN": 1.87}}, {"form": "E", "Ta": {"height_A": -0.72, "neighbours_A": {"N": [2.4, 3.08], "Ir": [2.61, 2.66, 2.68, 2.79, 2.82, 2.82, 2.89, 3.01]}, "next_atom_beyond_those_A": 3.18, "Voronoi_volume_A3": 16.4, "from_the_nearest_Ir_site_A": 0.42, "Bader_charge_e": 1.79, "moment_muB": -0.0}, "emptiest_Ir_site_before_it_was_emptied": {"height_A": -1.09, "neighbours_A": {"N": [2.04]}, "next_atom_beyond_those_A": 2.65, "Voronoi_volume_A3": 14.3}, "nearest_atom_to_that_site_now_A": 2.15, "Ta_to_that_A": 2.84, "over_the_lowest_form_eV": {"r²SCAN": 2.76}}], "lowest_form_over_the_lowest_state_of_Ta_here_eV": {"r²SCAN": 0.31, "PBEsol": 0.24, "RPBE": 0.29}, "main_hops": [{"hop": 1, "between_forms": ["C", "one that isn't listed"], "atoms_that_move_A": [["Ir", 2.92]], "Ir_at_the_top": {"height_A": -0.99, "neighbours_A": {"N": [2.2], "Ta": [2.42], "Ir": [2.53, 2.7, 2.82]}, "next_atom_beyond_those_A": 2.9, "Voronoi_volume_A3": 17.8, "Bader_charge_e": -0.12}, "top_over_the_lowest_form_eV": {"r²SCAN": 3.62}}, {"hop": 2, "between_forms": ["one that isn't listed", "one that isn't listed"], "atoms_that_move_A": [["Ir", 2.12]], "Ir_at_the_top": {"height_A": -0.71, "neighbours_A": {"N": [2.05], "Ta": [2.4], "Ir": [2.61, 2.73]}, "next_atom_beyond_those_A": 3.02, "Voronoi_volume_A3": 18.4, "Bader_charge_e": -0.12}, "top_over_the_lowest_form_eV": {"r²SCAN": 3.63}}, {"hop": 3, "between_forms": ["D", "B"], "atoms_that_move_A": [["Ta", 2.56]], "Ta_at_the_top": {"height_A": -0.9, "neighbours_A": {"N": [1.93]}, "next_atom_beyond_those_A": 2.44, "Voronoi_volume_A3": 18.0, "Bader_charge_e": 1.9}, "top_over_its_two_ends_eV": {"r²SCAN": [1.77, 2.3]}, "top_over_the_lowest_form_eV": {"r²SCAN": 3.65}}, {"hop": 4, "between_forms": ["E", "C"], "atoms_that_move_A": [["Ir", 2.55]], "Ir_at_the_top": {"height_A": -0.91, "neighbours_A": {"N": [1.96], "Ta": [2.35], "Ir": [2.52, 2.75]}, "next_atom_beyond_those_A": 3.06, "Voronoi_volume_A3": 17.8, "Bader_charge_e": 0.0, "moment_muB": 0.22}, "top_over_its_two_ends_eV": {"r²SCAN": [0.9, 1.95]}, "top_over_the_lowest_form_eV": {"r²SCAN": 3.67}}], "lowest_route_along_[-101]": {"hops_in_a_repeat": 36, "repeat_A": {"[-101]": 6.8, "[1-21]": 11.77}, "highest_hop": 4, "migration_barrier_eV": {"r²SCAN": 3.67, "PBEsol": 3.86, "RPBE": 3.44}}, "lowest_route_along_[1-21]": {"hops_in_a_repeat": 36, "repeat_A": {"[-101]": 6.8, "[1-21]": 11.77}, "highest_hop": 4, "migration_barrier_eV": {"r²SCAN": 3.67, "PBEsol": 3.86, "RPBE": 3.44}}}, {"defect": "Ta as an interstitial, or on a site beside an interstitial Ir atom", "searched": {"PET-MAD": {"starts": 310, "forms": 153, "paths": 600}, "r²SCAN": {"forms": 22, "paths": 12, "further_tops_looked_at": 17}}, "forms": [{"form": "A", "Ta": {"height_A": 1.1, "neighbours_A": {"N": [2.03, 2.1, 2.21], "Ir": [2.37]}, "next_atom_beyond_those_A": 2.64, "Voronoi_volume_A3": 13.7, "from_the_nearest_Ir_site_A": 2.26, "Bader_charge_e": 2.2}, "host_atoms_well_off_their_sites": 1, "over_the_lowest_form_eV": {"r²SCAN": 0.0}}, {"form": "B", "Ta": {"height_A": 1.06, "neighbours_A": {"N": [2.27, 2.31, 2.52, 2.75, 2.77], "Ir": [2.43, 2.71, 2.75], "Si": [2.63, 2.79, 2.83]}, "next_atom_beyond_those_A": 3.01, "Voronoi_volume_A3": 14.0, "from_the_nearest_Ir_site_A": 2.37, "Bader_charge_e": 1.89}, "over_the_lowest_form_eV": {"r²SCAN": 1.42}}, {"form": "C", "Ta": {"height_A": -1.2, "neighbours_A": {"Ir": [2.4, 2.54, 2.56, 2.61, 2.64, 2.64, 2.73, 2.88, 2.89]}, "next_atom_beyond_those_A": 3.1, "Voronoi_volume_A3": 15.3, "from_the_nearest_Ir_site_A": 0.33, "Bader_charge_e": 1.76}, "Ir_atom_farthest_off_a_site": {"height_A": 0.51, "neighbours_A": {"N": [2.02, 2.24], "Si": [2.25, 2.35], "Ir": [2.36], "Ta": [2.4]}, "next_atom_beyond_those_A": 2.75, "Voronoi_volume_A3": 12.9, "from_the_nearest_Ir_site_A": 2.09}, "Ta_to_that_A": 2.4, "host_atoms_well_off_their_sites": 1, "over_the_lowest_form_eV": {"r²SCAN": 4.28}}], "lowest_form_over_the_lowest_state_of_Ta_here_eV": {"r²SCAN": 0.57, "PBEsol": 0.42, "RPBE": 0.76}, "main_hops": [{"hop": 1, "between_forms": ["C", "B"], "atoms_that_move_A": [["Ta", 2.43], ["Ir", 2.06]], "Ta_at_the_top": {"height_A": 0.12, "neighbours_A": {"N": [2.16, 2.24], "Ir": [2.33, 2.47, 2.57], "Si": [2.68]}, "next_atom_beyond_those_A": 2.8, "Voronoi_volume_A3": 15.2, "Bader_charge_e": 1.93}, "top_over_its_two_ends_eV": {"r²SCAN": [1.57, 4.43]}, "top_over_the_lowest_form_eV": {"r²SCAN": 5.85}}], "lowest_route_along_[-101]": {"hops_in_a_repeat": 21, "repeat_A": {"[-101]": 6.8, "[1-21]": 11.77}, "highest_hop": 1, "migration_barrier_eV": {"r²SCAN": 5.85, "PBEsol": 6.33, "RPBE": 5.31}}, "lowest_route_along_[1-21]": {"hops_in_a_repeat": 21, "repeat_A": {"[-101]": 6.8, "[1-21]": 11.77}, "highest_hop": 1, "migration_barrier_eV": {"r²SCAN": 5.85, "PBEsol": 6.33, "RPBE": 5.31}}}], "result": {"in the perfect crystal": {"carried_in_r²SCAN_by": "Ta in place of Ir, with one Ir vacancy", "activation_energy_eV": {"r²SCAN": 4.38, "PBEsol": 4.73, "RPBE": 4.11}}, "along [-101]": {"carried_in_r²SCAN_by": "Ta in place of Ir, with one Ir vacancy", "activation_energy_eV": {"r²SCAN": 3.97, "PBEsol": 4.1, "RPBE": 3.72}}, "along [1-21]": {"carried_in_r²SCAN_by": "Ta in place of Ir, with one Ir vacancy", "activation_energy_eV": {"r²SCAN": 3.97, "PBEsol": 4.1, "RPBE": 3.72}}, "segregation_energy_eV_negative_if_bound": {"r²SCAN": -0.83, "PBEsol": -0.74, "RPBE": -0.76}, "easiest_top_over_the_lowest_state_in_the_perfect_crystal_eV": {"r²SCAN": 3.14, "PBEsol": 3.36, "RPBE": 2.97}, "easiest_direction_less_the_perfect_crystal_eV": {"r²SCAN": -0.41, "PBEsol": -0.63, "RPBE": -0.39}, "agreement": "The methods agree on the sign. In r²SCAN, PBEsol and RPBE the activation energy is lower along the interface. They span 0.24 eV, or 38% of the largest.", "with_the_segregation_energy_counted": {"about": "That difference plus the segregation energy is the change in the activation energy of the flux of Ta, while it's dilute and in equilibrium with the perfect crystal. A strongly bound one soon fills its sites, and then gains less.", "easiest_direction_less_the_perfect_crystal_eV": {"r²SCAN": -1.24, "PBEsol": -1.37, "RPBE": -1.14}, "agreement": "The methods agree on the sign. In r²SCAN, PBEsol and RPBE that flux has a lower activation energy along the interface. They span 0.23 eV, or 17% of the largest."}, "log10_rates": {"about": "The common logarithm of (kT/h) exp(−E/kT), per second, with that activation energy as E. The prefactor is assumed, and entropies and correlation are left out, so it may be off by a few powers of ten.", "at_100_C": {"easiest direction": {"r²SCAN": -40.7, "PBEsol": -42.5, "RPBE": -37.4, "spread": 5.1}, "perfect crystal": {"r²SCAN": -46.3, "PBEsol": -51.0, "RPBE": -42.6, "spread": 8.4}}, "at_400_C": {"easiest direction": {"r²SCAN": -16.6, "PBEsol": -17.5, "RPBE": -14.7, "spread": 2.8}, "perfect crystal": {"r²SCAN": -19.6, "PBEsol": -22.3, "RPBE": -17.6, "spread": 4.7}}}}, "structures": {"of": "Ta in place of Ir, with one Ir vacancy, at the interface, relaxed in r²SCAN", "cell_A": [[13.5935, 0.0, 0.0], [-6.7967, 11.7723, 0.0], [-0.6622, -0.2067, 22.9038]], "interface_at_z_A": 11.45, "symbols": "Si Si Si N N N N Si Si Si N N N N Si Si Si N N N N Si Si Si N N N N Si Si Si N N N N Si Si Si N N N N Ir Ir Ir Ir Ir Ir Ir Ir Ir Ir Ir Ir Ir Ir Ir Ir Ir Ir Ir Ir Ir Ir Ir Ir Ir Si Si Si N N N N Si Si Si N N N N Si Si Si N N N N Si Si Si N N N N Si Si Si N N N N Si Si Si N N N N Si Si Si N N N N Si Si Si N N N N Si Si Si N N N N Si Si Si N N N N Si Si Si N N N N Si Si Si N N N N Si Si Si N N N N Si Si Si N N N N Si Si Si N N N N Si Si Si N N N N Si Si Si N N N N Si Si Si N N N N Ir Ir Ir Ir Ir Ir Ir Ir Ir Ir Ir Ir Ir Ir Ir Ir Ir Ir Ir Ir Ir Ir Ir Ir Ir Ir Ir Ir Ir Ir Ir Ir Ir Ir Ir Ir Ir Ir Ir Ir Ir Ir Ir Ir Ir Ir Ir Ir Ir Ir Ir Ir Ir Ir Ir Ir Ir Ir Ir Ir Ir Ir Ir Ir Ir Ir Ir Ir Ir Ir Ir Ir Ir Ir Ir Ir Ir Ir Ir Ir Ir Ir Ir Ir Ir Ir Ir Ir Ir Ir Ir Ir Ir Ir Ir Ir Ir Ir Ta", "lowest_form_A": [[5.61, 6.45, 21.14], [5.18, 9.52, 21.12], [2.74, 7.61, 21.11], [4.51, 7.86, 21.19], [11.26, 1.14, 21.0], [6.98, 1.46, 20.96], [1.95, 9.21, 21.02], [-1.27, 10.36, 20.98], [5.24, 1.58, 21.0], [2.8, -0.15, 21.0], [4.52, 0.0, 20.96], [4.64, 4.96, 21.06], [0.15, 5.29, 21.01], [2.03, 1.41, 20.97], [-1.24, 2.53, 21.11], [-1.59, 5.54, 21.11], [9.57, 3.73, 21.11], [-2.28, 3.93, 21.22], [-2.25, 8.92, 20.96], [6.96, 9.41, 21.05], [8.92, 5.37, 21.01], [7.89, 1.44, 22.43], [1.34, 10.04, 22.41], [10.64, 0.28, 22.38], [8.87, -0.08, 22.37], [2.16, 6.59, 22.36], [6.79, 6.45, 22.38], [4.59, 10.53, 22.36], [1.22, 5.18, 22.38], [1.6, 2.21, 22.44], [4.23, 4.0, 22.45], [2.43, 3.82, 22.38], [-4.42, 10.78, 22.41], [-0.33, 10.41, 22.4], [4.72, 2.36, 22.41], [-5.6, 9.54, 22.44], [8.48, 6.34, 22.39], [-2.73, 8.15, 22.43], [-4.55, 8.06, 22.38], [9.01, 2.8, 22.5], [-0.15, 2.51, 22.5], [-2.12, 6.49, 22.5], [-5.7, 11.15, 1.58], [-0.18, 1.79, 1.44], [-1.62, 4.13, 1.64], [-2.97, 6.34, 1.38], [-4.31, 8.73, 1.58], [-3.0, 11.2, 1.44], [2.47, 1.74, 1.69], [0.95, 4.2, 1.37], [-0.32, 6.56, 1.46], [-1.6, 8.89, 1.68], [-0.25, 11.19, 1.43], [5.17, 1.8, 1.44], [3.69, 4.16, 1.59], [2.48, 6.6, 1.52], [1.13, 8.88, 1.57], [2.54, 11.29, 1.57], [7.84, 1.79, 1.68], [6.49, 4.16, 1.58], [5.15, 6.51, 1.66], [3.84, 8.86, 1.64], [5.26, 11.12, 1.53], [10.74, 1.87, 1.39], [9.22, 4.05, 1.47], [7.77, 6.46, 1.53], [6.52, 8.82, 1.66], [5.83, 6.32, 12.47], [5.26, 9.52, 12.43], [3.25, 6.9, 12.5], [4.8, 7.82, 12.47], [11.61, 1.09, 12.51], [6.9, 1.4, 12.48], [2.17, 9.66, 12.0], [-1.03, 10.33, 12.2], [5.25, 1.8, 12.38], [-3.99, 11.46, 12.43], [4.55, 0.06, 12.28], [4.3, 5.4, 12.65], [0.2, 5.4, 12.51], [1.86, 1.19, 12.54], [-1.13, 2.57, 12.5], [-1.52, 5.5, 12.48], [9.43, 3.76, 12.46], [-2.34, 3.86, 12.51], [-2.1, 8.9, 12.28], [7.04, 9.3, 12.34], [9.03, 5.41, 12.51], [8.01, 1.42, 13.78], [1.62, 10.22, 13.67], [10.9, 0.22, 13.79], [9.13, 0.05, 13.7], [2.28, 6.73, 13.91], [6.7, 6.35, 13.94], [4.79, 10.36, 13.87], [1.2, 5.32, 13.86], [1.54, 2.27, 13.86], [3.97, 4.16, 13.86], [2.26, 3.89, 13.76], [-4.46, 10.66, 13.89], [-0.15, 10.31, 13.75], [4.73, 2.58, 13.84], [-5.52, 9.29, 13.78], [8.46, 6.28, 13.86], [-2.69, 8.07, 13.72], [-4.46, 7.89, 13.73], [9.0, 2.88, 13.88], [-0.17, 2.58, 13.95], [-2.03, 6.43, 13.86], [5.61, 6.4, 15.32], [5.29, 9.47, 15.29], [2.78, 7.68, 15.27], [4.56, 7.84, 15.24], [11.37, 1.05, 15.28], [7.04, 1.45, 15.25], [2.07, 9.31, 15.16], [-1.17, 10.34, 15.19], [5.28, 1.65, 15.25], [-3.99, 11.59, 15.29], [4.57, 0.02, 15.18], [4.55, 4.98, 15.31], [0.23, 5.38, 15.31], [2.05, 1.43, 15.31], [-1.21, 2.51, 15.33], [-1.54, 5.56, 15.3], [9.57, 3.75, 15.3], [-2.26, 3.94, 15.28], [-2.2, 8.9, 15.21], [7.06, 9.3, 15.24], [8.89, 5.38, 15.31], [8.03, 1.44, 16.69], [1.56, 10.16, 16.64], [10.84, 0.19, 16.7], [9.08, 0.01, 16.67], [2.26, 6.84, 16.72], [6.59, 6.4, 16.76], [4.79, 10.34, 16.72], [1.23, 5.39, 16.73], [1.55, 2.32, 16.73], [4.04, 4.12, 16.74], [2.28, 3.94, 16.72], [-4.52, 10.74, 16.72], [-0.2, 10.32, 16.65], [4.78, 2.5, 16.7], [-5.56, 9.29, 16.7], [8.36, 6.24, 16.73], [-2.74, 8.05, 16.66], [-4.51, 7.86, 16.69], [9.06, 2.9, 16.74], [-0.22, 2.49, 16.77], [-2.02, 6.43, 16.74], [5.58, 6.43, 18.2], [5.25, 9.48, 18.18], [2.77, 7.68, 18.17], [4.53, 7.86, 18.19], [11.34, 1.04, 18.15], [7.03, 1.46, 18.13], [2.03, 9.29, 18.11], [-1.21, 10.34, 18.1], [5.26, 1.63, 18.14], [-4.03, 11.59, 18.15], [4.54, 0.01, 18.11], [4.55, 4.98, 18.18], [0.23, 5.4, 18.16], [2.03, 1.44, 18.16], [-1.23, 2.5, 18.2], [-1.54, 5.56, 18.18], [9.56, 3.75, 18.19], [-2.27, 3.94, 18.21], [-2.24, 8.89, 18.11], [7.02, 9.31, 18.15], [8.83, 5.37, 18.17], [8.02, 1.45, 19.57], [1.53, 10.14, 19.57], [10.82, 0.19, 19.58], [9.06, 0.0, 19.61], [2.26, 6.81, 19.61], [6.57, 6.43, 19.64], [4.74, 10.34, 19.61], [1.21, 5.38, 19.6], [1.53, 2.32, 19.59], [4.05, 4.12, 19.62], [2.26, 3.94, 19.64], [-4.54, 10.74, 19.58], [-0.23, 10.33, 19.55], [4.76, 2.5, 19.57], [-5.6, 9.31, 19.6], [8.33, 6.23, 19.6], [-2.77, 8.04, 19.56], [-4.55, 7.86, 19.62], [9.05, 2.9, 19.63], [-0.24, 2.48, 19.64], [-2.03, 6.42, 19.63], [-4.34, 10.39, 3.75], [1.08, 0.98, 3.82], [-0.27, 3.34, 3.79], [-1.62, 5.71, 3.81], [-2.98, 8.04, 3.81], [-1.64, 10.46, 3.76], [3.85, 0.97, 3.74], [2.42, 3.34, 3.82], [1.06, 5.7, 3.64], [-0.26, 8.05, 3.79], [1.09, 10.44, 3.75], [6.49, 0.97, 3.75], [5.14, 3.34, 3.75], [3.76, 5.71, 3.78], [2.42, 8.08, 3.78], [3.82, 10.45, 3.77], [9.24, 1.02, 3.84], [7.89, 3.37, 3.79], [6.52, 5.69, 3.79], [5.16, 8.06, 3.82], [6.54, 10.42, 3.8], [11.96, 1.02, 3.64], [10.61, 3.36, 3.81], [9.27, 5.69, 3.65], [7.9, 8.03, 3.77], [-3.01, 9.62, 5.97], [2.42, 0.21, 6.0], [1.06, 2.56, 6.01], [-0.26, 4.91, 5.97], [-1.63, 7.27, 5.99], [-0.29, 9.64, 6.0], [5.14, 0.21, 6.02], [3.81, 2.56, 5.95], [2.43, 4.93, 5.97], [1.1, 7.28, 6.0], [2.42, 9.64, 5.99], [7.86, 0.21, 5.99], [6.53, 2.56, 5.97], [5.14, 4.9, 5.96], [3.78, 7.28, 6.02], [5.16, 9.63, 6.03], [10.61, 0.2, 6.0], [9.24, 2.59, 6.01], [7.87, 4.93, 5.99], [6.51, 7.26, 6.01], [-5.71, 9.62, 5.96], [-0.3, 0.2, 6.01], [-1.65, 2.55, 5.97], [-3.02, 4.93, 5.98], [-4.38, 7.26, 5.95], [-1.66, 8.88, 8.21], [-3.0, 11.17, 8.18], [2.43, 1.74, 8.26], [1.07, 4.15, 8.2], [-0.27, 6.49, 8.17], [1.04, 8.85, 8.21], [-0.29, 11.21, 8.26], [5.17, 1.78, 8.18], [3.78, 4.13, 8.16], [2.4, 6.49, 8.35], [3.75, 8.85, 8.2], [2.43, 11.19, 8.19], [7.89, 1.79, 8.19], [6.51, 4.13, 8.18], [5.13, 6.46, 8.18], [6.49, 8.84, 8.22], [5.14, 11.17, 8.33], [10.62, 1.79, 8.23], [9.24, 4.16, 8.22], [7.88, 6.53, 8.26], [-4.38, 8.84, 8.23], [-5.75, 11.23, 8.2], [-0.3, 1.76, 8.22], [-1.63, 4.15, 8.15], [-3.08, 6.54, 8.2], [-0.34, 8.03, 10.33], [3.94, 0.87, 10.31], [2.46, 3.36, 10.32], [0.95, 5.62, 10.54], [2.28, 8.02, 10.68], [0.85, 10.36, 10.6], [6.71, 1.03, 10.41], [5.18, 3.27, 10.41], [3.81, 5.57, 10.49], [5.04, 7.98, 10.33], [3.73, 10.35, 10.65], [9.26, 0.98, 10.33], [7.94, 3.37, 10.43], [6.51, 5.69, 10.37], [7.8, 8.12, 10.5], [6.54, 10.45, 10.52], [11.87, 0.93, 10.48], [10.68, 3.41, 10.42], [9.2, 5.8, 10.49], [-2.98, 8.2, 10.47], [-4.38, 10.44, 10.34], [-0.21, 3.22, 10.41], [-1.7, 5.82, 10.24], [1.15, 1.04, 10.68]], "top_of_the_easiest_route_A": [[5.61, 6.45, 21.14], [5.18, 9.52, 21.12], [2.74, 7.61, 21.11], [4.51, 7.86, 21.19], [11.26, 1.14, 21.0], [6.98, 1.46, 20.96], [1.95, 9.21, 21.02], [-1.27, 10.36, 20.98], [5.24, 1.58, 21.0], [2.8, -0.15, 21.0], [4.52, 0.0, 20.96], [4.64, 4.96, 21.06], [0.15, 5.29, 21.01], [2.03, 1.41, 20.97], [-1.24, 2.53, 21.11], [-1.59, 5.54, 21.11], [9.57, 3.73, 21.11], [-2.28, 3.93, 21.22], [-2.25, 8.92, 20.96], [6.96, 9.41, 21.05], [8.92, 5.37, 21.01], [7.89, 1.44, 22.43], [1.34, 10.04, 22.41], [10.64, 0.28, 22.38], [8.87, -0.08, 22.37], [2.16, 6.59, 22.36], [6.79, 6.45, 22.38], [4.59, 10.53, 22.36], [1.22, 5.18, 22.38], [1.6, 2.21, 22.44], [4.23, 4.0, 22.45], [2.43, 3.82, 22.38], [-4.42, 10.78, 22.41], [-0.33, 10.41, 22.4], [4.72, 2.36, 22.41], [-5.6, 9.54, 22.44], [8.48, 6.34, 22.39], [-2.73, 8.15, 22.43], [-4.55, 8.06, 22.38], [9.01, 2.8, 22.5], [-0.15, 2.51, 22.5], [-2.12, 6.49, 22.5], [-5.7, 11.15, 1.58], [-0.18, 1.79, 1.44], [-1.62, 4.13, 1.64], [-2.97, 6.34, 1.38], [-4.31, 8.73, 1.58], [-3.0, 11.2, 1.44], [2.47, 1.74, 1.69], [0.95, 4.2, 1.37], [-0.32, 6.56, 1.46], [-1.6, 8.89, 1.68], [-0.25, 11.19, 1.43], [5.17, 1.8, 1.44], [3.69, 4.16, 1.59], [2.48, 6.6, 1.52], [1.13, 8.88, 1.57], [2.54, 11.29, 1.57], [7.84, 1.79, 1.68], [6.49, 4.16, 1.58], [5.15, 6.51, 1.66], [3.84, 8.86, 1.64], [5.26, 11.12, 1.53], [10.74, 1.87, 1.39], [9.22, 4.05, 1.47], [7.77, 6.46, 1.53], [6.52, 8.82, 1.66], [5.8, 6.3, 12.47], [5.4, 9.48, 12.4], [3.24, 6.92, 12.52], [4.8, 7.83, 12.47], [11.32, 1.13, 12.47], [6.89, 1.29, 12.53], [2.02, 9.49, 12.05], [-1.4, 10.39, 12.41], [5.25, 1.82, 12.38], [-4.16, 11.55, 12.45], [4.37, 0.2, 12.47], [4.26, 5.41, 12.65], [0.16, 5.39, 12.52], [1.73, 1.23, 12.49], [-1.23, 2.57, 12.45], [-1.56, 5.52, 12.5], [9.34, 3.81, 12.46], [-2.42, 3.89, 12.51], [-2.32, 8.9, 12.5], [7.14, 9.23, 12.35], [8.99, 5.46, 12.54], [7.92, 1.45, 13.86], [1.49, 10.15, 13.6], [10.9, 0.16, 13.83], [9.09, 0.07, 13.56], [2.25, 6.74, 13.92], [6.64, 6.33, 13.96], [4.82, 10.34, 13.81], [1.17, 5.33, 13.87], [1.46, 2.28, 13.8], [3.92, 4.17, 13.87], [2.21, 3.89, 13.77], [-4.54, 10.69, 13.91], [-0.26, 10.34, 13.76], [4.76, 2.63, 13.86], [-5.52, 9.28, 13.83], [8.4, 6.26, 13.89], [-2.79, 8.01, 13.86], [-4.53, 7.86, 13.87], [8.94, 2.89, 13.89], [-0.28, 2.52, 13.9], [-2.07, 6.41, 13.91], [5.56, 6.4, 15.33], [5.26, 9.46, 15.28], [2.73, 7.7, 15.27], [4.51, 7.85, 15.24], [11.33, 1.02, 15.28], [6.98, 1.44, 15.31], [2.0, 9.33, 15.14], [-1.24, 10.34, 15.24], [5.22, 1.66, 15.27], [-4.05, 11.61, 15.29], [4.52, 0.03, 15.22], [4.49, 4.99, 15.33], [0.19, 5.37, 15.32], [2.0, 1.45, 15.27], [-1.26, 2.5, 15.32], [-1.57, 5.54, 15.33], [9.53, 3.75, 15.32], [-2.3, 3.92, 15.3], [-2.26, 8.89, 15.29], [7.02, 9.29, 15.26], [8.84, 5.37, 15.34], [8.0, 1.44, 16.72], [1.52, 10.16, 16.64], [10.81, 0.18, 16.72], [9.05, 0.01, 16.64], [2.22, 6.86, 16.72], [6.55, 6.41, 16.77], [4.75, 10.33, 16.71], [1.2, 5.39, 16.74], [1.52, 2.32, 16.71], [4.01, 4.13, 16.75], [2.24, 3.95, 16.73], [-4.57, 10.74, 16.72], [-0.24, 10.33, 16.67], [4.75, 2.51, 16.72], [-5.59, 9.29, 16.72], [8.32, 6.24, 16.75], [-2.78, 8.04, 16.72], [-4.55, 7.86, 16.74], [9.04, 2.88, 16.76], [-0.25, 2.48, 16.75], [-2.05, 6.42, 16.76], [5.56, 6.43, 18.21], [5.23, 9.48, 18.18], [2.74, 7.68, 18.17], [4.51, 7.86, 18.19], [11.32, 1.04, 18.15], [7.01, 1.46, 18.15], [2.02, 9.3, 18.1], [-1.23, 10.34, 18.12], [5.23, 1.63, 18.15], [-4.05, 11.6, 18.15], [4.52, 0.01, 18.12], [4.53, 4.98, 18.19], [0.21, 5.4, 18.17], [2.01, 1.45, 18.14], [-1.24, 2.49, 18.19], [-1.56, 5.55, 18.2], [9.55, 3.75, 18.2], [-2.28, 3.93, 18.22], [-2.26, 8.89, 18.15], [7.0, 9.32, 18.16], [8.8, 5.36, 18.18], [8.01, 1.45, 19.58], [1.52, 10.14, 19.57], [10.82, 0.19, 19.59], [9.05, 0.0, 19.61], [2.25, 6.81, 19.6], [6.56, 6.43, 19.63], [4.73, 10.34, 19.61], [1.2, 5.38, 19.6], [1.52, 2.32, 19.58], [4.04, 4.12, 19.63], [2.25, 3.94, 19.64], [-4.56, 10.74, 19.58], [-0.24, 10.33, 19.56], [4.75, 2.5, 19.58], [-5.61, 9.31, 19.61], [8.32, 6.23, 19.61], [-2.78, 8.03, 19.58], [-4.56, 7.86, 19.64], [9.04, 2.9, 19.64], [-0.25, 2.48, 19.63], [-2.05, 6.42, 19.64], [-4.33, 10.39, 3.74], [1.07, 0.98, 3.8], [-0.27, 3.34, 3.8], [-1.61, 5.7, 3.78], [-2.97, 8.03, 3.81], [-1.62, 10.46, 3.74], [3.86, 0.96, 3.75], [2.43, 3.34, 3.83], [1.08, 5.7, 3.65], [-0.25, 8.05, 3.77], [1.1, 10.44, 3.73], [6.48, 0.97, 3.72], [5.16, 3.34, 3.76], [3.78, 5.71, 3.79], [2.44, 8.09, 3.78], [3.84, 10.46, 3.76], [9.28, 1.04, 3.8], [7.9, 3.37, 3.78], [6.53, 5.69, 3.79], [5.17, 8.06, 3.82], [6.55, 10.42, 3.8], [11.98, 1.03, 3.63], [10.62, 3.37, 3.8], [9.28, 5.69, 3.64], [7.91, 8.03, 3.77], [-2.99, 9.62, 5.96], [2.44, 0.21, 5.97], [1.08, 2.56, 6.0], [-0.24, 4.92, 5.97], [-1.6, 7.26, 5.96], [-0.25, 9.63, 5.95], [5.18, 0.21, 6.0], [3.82, 2.56, 5.98], [2.45, 4.92, 5.97], [1.12, 7.27, 5.98], [2.45, 9.64, 5.96], [7.9, 0.24, 5.91], [6.54, 2.57, 5.96], [5.15, 4.91, 5.98], [3.79, 7.28, 6.02], [5.17, 9.63, 6.03], [10.62, 0.21, 5.97], [9.26, 2.59, 6.0], [7.88, 4.94, 5.99], [6.52, 7.27, 6.02], [-5.7, 9.62, 5.98], [-0.28, 0.2, 6.02], [-1.62, 2.55, 5.97], [-2.99, 4.93, 5.98], [-4.36, 7.26, 5.95], [-1.61, 8.83, 8.12], [-2.99, 11.19, 8.12], [2.47, 1.76, 8.22], [1.09, 4.15, 8.2], [-0.24, 6.5, 8.14], [1.1, 8.86, 8.19], [-0.2, 11.27, 8.14], [5.19, 1.79, 8.16], [3.8, 4.14, 8.19], [2.42, 6.49, 8.35], [3.77, 8.86, 8.23], [2.44, 11.22, 8.09], [7.92, 1.78, 8.19], [6.55, 4.12, 8.19], [5.15, 6.47, 8.2], [6.5, 8.85, 8.24], [5.18, 11.19, 8.29], [10.61, 1.78, 8.22], [9.26, 4.15, 8.22], [7.9, 6.53, 8.26], [-4.35, 8.83, 8.23], [-5.71, 11.22, 8.22], [-0.27, 1.76, 8.24], [-1.61, 4.15, 8.16], [-3.05, 6.53, 8.18], [-0.28, 8.04, 10.28], [-1.47, 10.4, 10.15], [3.94, 0.9, 10.37], [2.46, 3.32, 10.33], [0.94, 5.59, 10.56], [2.3, 7.91, 10.67], [6.95, 0.81, 10.44], [5.27, 3.22, 10.4], [3.84, 5.52, 10.47], [5.06, 8.04, 10.34], [2.52, 10.65, 10.54], [7.99, 3.36, 10.42], [6.54, 5.69, 10.4], [7.84, 8.1, 10.49], [6.54, 10.41, 10.54], [11.91, 0.92, 10.4], [10.68, 3.47, 10.39], [9.21, 5.8, 10.49], [-2.92, 8.21, 10.61], [-4.32, 10.45, 10.34], [1.19, 1.04, 10.49], [-0.23, 3.23, 10.41], [-1.67, 5.86, 10.26], [9.46, 1.06, 11.39]]}, "run_times": ["search for forms and paths on the learned potential PET-MAD, 35 runs (107 to 294 atoms): 2 to 7,027 s each on 8 vCPUs (AMD EPYC, AMD EPYC 9755, Intel Xeon).", "search for forms and paths on the learned potential PET-MAD, 3 runs (292 to 294 atoms): 57 to 31,345 s each on 16 vCPUs (AMD EPYC, Intel Xeon 6975P-C).", "force constants on the learned potential PET-MAD, from which DFT's optimiser starts, 41 runs (292 to 294 atoms): 93 to 1,280 s each on 8 vCPUs (AMD EPYC, AMD EPYC 9755, Intel Xeon).", "r²SCAN relaxations of forms, paths and saddles in the DFT code, 48 runs (292 to 294 atoms): 31 to 318 s each on one H100.", "r²SCAN single point, with a search for lower electronic states, in the DFT code, 20 runs (107 to 294 atoms): 42 to 177 s each on one H100.", "PBEsol stresses of the perfect crystal, for its lattice, in the DFT code (1 atoms): 5 s on 16 vCPUs (AMD EPYC).", "PBEsol single point, with a search for lower electronic states, in the DFT code, 9 runs (107 to 294 atoms): 22 to 56 s each on one H100.", "RPBE stresses of the perfect crystal, for its lattice, in the DFT code (1 atoms): 5 s on 16 vCPUs (AMD EPYC).", "RPBE single point, with a search for lower electronic states, in the DFT code, 9 runs (107 to 294 atoms): 25 to 67 s each on one H100.", "r²SCAN single point, with a search for lower electronic states, in the DFT code, 2 runs (108 to 293 atoms): 49 to 99 s each on one H200.", "PBEsol single point, with a search for lower electronic states, in the DFT code, 2 runs (108 to 293 atoms): 20 to 51 s each on one H200.", "RPBE single point, with a search for lower electronic states, in the DFT code, 2 runs (108 to 293 atoms): 27 to 45 s each on one H200.", "r²SCAN relaxations of forms, paths and saddles in the DFT code, 6 runs (107 to 108 atoms): 319 to 1,277 s each on 8 vCPUs (AMD EPYC 9755, Intel Xeon)."]}